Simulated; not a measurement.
{"formula": "Ba2Sr6Ca3", "space_group": "R-3m", "property": "a calculation that gave no result", "of": {"calculation": "a slab", "settings": {"faces": 3, "most_electrons": 2100, "hybrid_electrons": 1200, "states": true, "thickness": 12, "hybrid": false}, "face": "(1 0 -1 1)", "cut": "2 of 2"}, "method": {"name": "a slab, for the crystal as relaxed in r²SCAN", "program": "dft"}, "caution": "The crystal's structure or ground state is in some doubt; see the notes after the results.", "structure": {"cell": {"a": 4.263, "c": 114.671}, "sites": [["Ba", "6c", 0, 0, 0.453], ["Sr", "6c", 0, 0, 0.0874], ["Sr", "6c", 0, 0, 0.1819], ["Sr", "6c", 0, 0, 0.3624], ["Ca", "3a", 0, 0, 0], ["Ca", "6c", 0, 0, 0.2753]], "relaxed_in": "r²SCAN", "starting_structure": "a calculated one from the Alexandria database"}, "ground_state": {"method": "r²SCAN", "program": "dft", "energy_above_hull_meV_per_atom": 27, "magnetic_order": "antiferromagnetic"}, "notes_on_the_results": {"notes": ["The slab of (1 0 -1 1) gave no values. A run needed more time or memory than it was given.", "The remaining notes are on the crystal's structure and ground state.", "DFT often gives a metal weak moments that the real one lacks, so this one's may not be real."]}, "run_times": {"this_calculation": ["The learned potential PET-OMat, first guess at the structure, which DFT may not use (22 atoms): 7 s on 4 vCPUs (AMD EPYC).", "The learned potential PET-OMat, screening and relaxations of candidate slabs, 4 runs: from 64 s (at most 96 atoms, 1 face) to 3.7 min (at most 96 atoms, 11 faces) on 16 vCPUs, summing to 8.6 min.", "r²SCAN relaxation in a fixed cell (22 atoms, 81 k-points, spin-polarised, cell with vacuum, 4 steps): 11 min on 16 vCPUs (Intel Xeon).", "r²SCAN relaxation in a fixed cell, 4 runs (66 atoms, 9 k-points, spin-polarised, cell with vacuum): from 11 min (4 steps) to 49 min (5 steps) on 32 vCPUs (Intel Xeon), summing to 92 min.", "r²SCAN single point, 5 runs (spin-polarised): from 5.6 min (22 atoms, 169 k-points, cell with vacuum) to 25 min (66 atoms, 13 k-points, cell with vacuum) on 16 vCPUs, summing to 65 min.", "r²SCAN single point (66 atoms, 13 k-points, spin-polarised, cell with vacuum): 15 min on 32 vCPUs (Intel Xeon).", "r²SCAN single point, with its SCF unconverged, 2 runs (66 atoms, 13 k-points, spin-polarised, cell with vacuum): 3.5 to 7.5 h each on 32 vCPUs (Intel Xeon).", "r²SCAN single point, out of memory (66 atoms, 13 k-points, spin-polarised, cell with vacuum): 4 s on 32 vCPUs (Intel Xeon).", "Together these used 433 vCPU-hours."]}}